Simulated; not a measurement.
{"formula": "Ca4Ni3In16", "space_group": "P4/mmm", "property": "electric field gradients and quadrupole couplings", "method": {"name": "r²SCAN", "program": "our DFT code", "known_error": "In our tests on 74 crystals, 83 quadrupole couplings of various elements lay typically 10% from the measured ones, and within 25% four times in five, though small ones can be far off."}, "notes": ["The gradients are for atoms at rest. Vzz is the tensor's principal value of largest size. A coupling is the size of eQVzz/h, for the isotope's tabulated quadrupole moment Q (Stone, IAEA, INDC(NDS)-0833, 2021). A site's number counts its element's sites in the structure's order.", "Spin–orbit coupling is left out, which can move the gradients at and beside In. In our tests it moved some heavy elements' by next to nothing, and Bi's in Bi₂Se₃ by over half."], "caution": "Some of these results are doubtful; see the notes after them.", "structure": {"cell": {"a": 6.6, "c": 12.172}, "sites": [["Ca", "4i", 0, 0.5, 0.193], ["Ni", "1a", 0, 0, 0], ["Ni", "2e", 0, 0.5, 0.5], ["In", "2g", 0, 0, 0.212], ["In", "2h", 0.5, 0.5, 0.2003], ["In", "4j", 0.2729, 0.2729, 0], ["In", "8r", 0.2504, 0.2504, 0.3809]], "relaxed_in": "r²SCAN", "starting_structure": "a calculated one from the Alexandria database"}, "values": {"sites": {"Ca": {"Vzz_1e21_V_per_m2": -0.82, "asymmetry": 0.38, "isotope": "43Ca", "quadrupole_coupling_size_MHz": 0.809, "highest_NQR_line_MHz": 0.171}, "Ni1": {"Vzz_1e21_V_per_m2": 0.55, "asymmetry": 0.0, "isotope": "61Ni", "quadrupole_coupling_size_MHz": 2.17, "highest_NQR_line_MHz": 1.08}, "Ni2": {"Vzz_1e21_V_per_m2": -1.32, "asymmetry": 0.72, "isotope": "61Ni", "quadrupole_coupling_size_MHz": 5.17, "highest_NQR_line_MHz": 2.8}, "In1": {"Vzz_1e21_V_per_m2": -4.88, "asymmetry": 0.0, "Vzz_axis": "along c (towards a neighbouring Ni)", "isotope": "115In", "quadrupole_coupling_size_MHz": 91.2, "highest_NQR_line_MHz": 15.2}, "In2": {"Vzz_1e21_V_per_m2": 7.85, "asymmetry": 0.0, "Vzz_axis": "along c", "isotope": "115In", "quadrupole_coupling_size_MHz": 146, "highest_NQR_line_MHz": 24.4}, "In3": {"Vzz_1e21_V_per_m2": 8.31, "asymmetry": 0.09, "Vzz_axis": "along c", "isotope": "115In", "quadrupole_coupling_size_MHz": 155, "highest_NQR_line_MHz": 25.8}, "In4": {"Vzz_1e21_V_per_m2": 15.1, "asymmetry": 0.2, "Vzz_axis": "at 87° to its shortest bond (to Ni)", "isotope": "115In", "quadrupole_coupling_size_MHz": 281, "highest_NQR_line_MHz": 46.8}}}, "ground_state": {"method": "r²SCAN", "program": "our DFT code", "energy_above_hull_meV_per_atom": 34, "magnetic_order": "none"}, "notes_on_the_results": {"notes": ["By Löwdin's projections, In2's p orbital along the axis of Vzz holds 0.61 electrons, and the two across it 0.75 each on average; In3's p orbital along the axis of Vzz holds 0.66 electrons, and the two across it 0.72 each on average; In4's p orbital along the axis of Vzz holds 0.54 electrons, and the two across it 0.76 each on average. These counts move charge from anions to cations, so they compare only between sites with like neighbours, and to about 0.03 electron. In our tests such counts followed large changes of a gradient, but not always those of about 10%.", "The gradient at Ni1 and Ni2 is less sure than the known error says. In our repeats of gradients over 0.3 × 10²¹ V/m² that passed our other checks, our DFT code's and VASP's sizes differed by over a quarter at 17 of 48 sites of Ni and 12 of 44 of Ir, against 4% of all others.", "At Ca, Ni1 and Ni2, a coarser mesh of k-points may change the gradient by up to a quarter, or by 0.04 × 10²¹ V/m² where it is small."]}, "run_times": {"this_property": ["Our DFT code, r²SCAN single point with electric field gradients, 2 runs (23 atoms): 35 s (192 k-points) and 47 s (384 k-points) on 16 vCPUs (Intel Xeon).", "Our DFT code, r²SCAN single point (23 atoms, 192 k-points): 51 s on 16 vCPUs (Intel Xeon).", "Together these used 35 vCPU-minutes."]}}